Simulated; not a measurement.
{"formula": "SrEuSi2N4", "space_group": "I-4", "property": "band gap", "method": {"name": "HSE06, without phonons or spin–orbit coupling", "program": "our DFT code", "known_error": "In our tests on three rock-salt chalcogenides of divalent europium, HSE06's gap was 1 to 1.5 eV narrower than the measured one, and we have no test on its other compounds."}, "notes": ["The least direct gap is taken within one spin.", "With divalent europium this gap depends on the code: VASP's is usually about 0.3 eV narrower than our DFT code's.", "HSE06's band edges were sought on its k-mesh, at points where the ground state's bands lie at or near their edges, and where its own levels pointed to a narrower gap. So a place that symmetry doesn't fix is usually taken from those bands, and is only rough.", "HSE06 with spin–orbit coupling isn't set up here for magnets.", "Coordinates of k are in the reciprocal axes of the conventional cell.", "The remaining notes are on the crystal's structure and ground state.", "r²SCAN can make the volume of a compound of divalent Eu 5% too small.", "r²SCAN puts europium's filled 4f states too high, so the real gap may be much wider than r²SCAN's.", "r²SCAN can choose the wrong magnetic order, or give one to a crystal that really has none."], "structure": {"cell": {"a": 5.404, "c": 7.137}, "sites": [["Sr", "2a", 0, 0, 0], ["Eu", "2c", 0, 0.5, 0.25], ["Si", "2b", 0, 0, 0.5], ["Si", "2d", 0, 0.5, 0.75], ["N", "8g", 0.1243, 0.2495, 0.6253]], "relaxed_in": "r²SCAN", "starting_structure": "a calculated one from the Open Quantum Materials Database"}, "values": {"band_gap_eV": 3.14, "gap_type": "indirect", "valence_top_at": "zone-boundary point k = (0.5, 0.5, 0.5)", "conduction_bottom_at": "near k = (0.37, 0.37, 0.5)", "least_direct_gap_eV": 3.18, "least_direct_gap_at": "near k = (0.41, 0.41, 0.48)", "band_gap_with_spin_orbit_eV": null}, "ground_state": {"method": "r²SCAN", "program": "our DFT code", "energy_above_hull_meV_per_atom": 59, "band_gap_eV": 1.26, "magnetic_order": "ferromagnetic"}, "notes_on_the_results": {"notes": ["At their nearest, the two edges' k-points lie 0.21 Å⁻¹ apart.", "Both edges belong to the majority spin."]}, "run_times": {"this_property": ["Our DFT code, HSE06 single point with band energies (8 atoms, 4×4×4 k-mesh, bands at 3 k-points, spin-polarised): 25 s on 16 vCPUs (Intel Xeon)."]}}